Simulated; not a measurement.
{"formula": "C8H4Cl2S8", "space_group": "C2/m", "property": "optical response and colour of a metal", "method": {"name": "r²SCAN+rVV10", "program": "dft", "known_error": "In our tests on 21 metals, its reflectance near 633 nm missed the measured one by 4 percentage points in the median, but by 19 to 28 in copper, TiN and AuAl₂, and in an earlier test by 38 in VN."}, "notes": ["The spectrum is that of independent particles, without local fields or spin–orbit coupling. The free electrons' damping isn't calculated, but taken as 0.1 eV. The transitions between bands are smeared by 0.1 eV, and their lifetimes, which would smooth peaks and dips, are left out.", "A reflectance is a flat surface's at normal incidence, and the colour is that of its mirror reflection in daylight. They and ε are means over polarisations. The film is free-standing and has that mean ε, and the sunlight is AM1.5G. The sphere is far smaller than the wavelength, and a value for a range is a mean over photon energy. The dip is the lowest clear local minimum from 390 to 750 nm, and its place is only rough.", "The lowest plasmon is taken as the first energy at which ε₁ rises through zero with an ε₂ under 2, or under 5 if that zero is sharp. The strongest peak of energy loss can lie far higher."], "caution": "The crystal's structure or ground state is in some doubt; see the notes after the results.", "structure": {"cell": {"a": 14.411, "b": 8.146, "c": 11.862, "beta": 103.87}, "sites": [["C", "4i", 0.0248, 0, 0.3065], ["C", "4i", 0.0846, 0, 0.4178], ["C", "4i", 0.1846, 0, 0.09], ["C", "4i", 0.3319, 0, 0.778], ["C", "8j", 0.076, 0.0852, 0.8898], ["C", "8j", 0.1945, 0.0849, 0.6072], ["H", "4i", 0.1659, 0, 0.1739], ["H", "4i", 0.263, 0, 0.1059], ["H", "4i", 0.3539, 0, 0.8728], ["H", "4i", 0.396, 0, 0.7442], ["S", "8j", 0.0133, 0.1813, 0.7661], ["S", "8j", 0.1381, 0.1862, 1.0116], ["S", "8j", 0.1235, 0.1813, 0.4894], ["S", "8j", 0.2373, 0.3159, 0.2721], ["Cl", "4i", 0.3265, 0, 0.3909], ["Cl", "4i", 0.427, 0, 0.1127]], "relaxed_in": "r²SCAN+rVV10", "starting_structure": "a measured one from the Crystallography Open Database"}, "values": {"unscreened_plasma_energy_of_free_electrons_eV": 0.68, "least_unscreened_plasma_energy_over_polarisations_eV": 0.37, "polarisation_of_plasmon_and_onset": "in the direction in which the crystal conducts best", "lowest_plasmon_eV": 1.63, "interband_onset_eV": null, "width_of_clear_window_above_plasmon_eV": 0.0, "reflectance_percent": {"450 nm": 15, "550 nm": 11, "633 nm": 9, "650 nm": 9}, "permittivity_at_633_nm": {"ε1": 3.3, "ε2": 0.77}, "dip_in_reflectance": {"wavelength_nm": 650, "reflectance_percent": 9}, "interband_ε2": {"0.5 eV": 11, "0.75 eV": 5.5, "1 eV": 6.3, "1.25 eV": 2.6, "1.5 eV": 1.3, "2 eV": 0.68, "3 eV": 1.4, "5 eV": 4.1}, "colour_CIELAB": {"L*": 39, "a*": -1, "b*": -11, "C*": 11}, "sunlight_absorbed_by_an_opaque_piece_percent": 81, "daylight_through_a_10_nm_film_percent": 93, "width_of_hyperbolic_range_eV": 0.21, "absorption_of_a_small_sphere_in_water_um2_per_um3": {"400 to 700 nm": 2.6, "700 to 1350 nm": 9.2}, "mean_interband_ε2_from_800_to_2500_nm": 4.8}, "ground_state": {"method": "r²SCAN+rVV10", "program": "dft", "energy_above_hull_meV_per_atom": 257, "magnetic_order": "none"}, "notes_on_the_results": {"notes": ["The free electrons' plasma energy is 0.68 eV (1.1 at 38° from c, 0.4 along b and 0.4 at 24° from a). The plasmon is given for light polarised in the direction in which the crystal conducts best. That polarisation's ε₁ first rises through zero at 0.30 eV, but with an ε₂ of 39 that is too damped to count as a plasmon. The lowest zero that is sharp, or has little loss, is the plasmon at 1.63 eV.", "Up to 8 eV, the mean ε₂ of the transitions between bands has a local peak of 5.0 at 5.2 eV. For light polarised in the direction in which the crystal conducts best, the ε₂ of the transitions between bands is already over 1 at 0.3 eV, the lowest energy that is looked at, so no onset is given. But it falls under 1 higher up. Counting only energies below 5 eV, it stays there longest from 1.77 eV, and that stretch ends at 3.17 eV. It is over 1 at the plasmon, so no clear window, in which it would stay under 1, opens there.", "At 633 nm, by axis, ε is 1.8 + 0.48i at 39° from c, 2.9 + 0.43i at 25° from a and 5.2 + 1.4i along b. Depending on the polarisation, the reflectance runs from 3 to 16%, a contrast of 13 points.", "Between 0.5 and 5 eV, a small sphere of it in water absorbs with its most prominent peak at 1.44 eV, where its cross-section for each volume is 24 μm² per μm³ and ε is −2.8 + 2.0i for the polarisation that absorbs most. The sphere's plasmon needs ε₁ near −3.5 and a small ε₂.", "From 1.30 eV to 1.51 eV the crystal is hyperbolic: ε₁ is negative for one polarisation and positive for another, and in both larger in size than ε₂. The loss matters least at 1.44 eV, where ε is −2.8 + 2.0i at 40° from c and 2.8 + 0.58i at 26° from a. Its lower end is set by the negative ε₁, and just beyond it ε is −5.0 + 5.0i at 43° from c. Its upper end is set by the negative ε₁, and just beyond it ε is −1.3 + 1.3i at 40° from c.", "The remaining notes are on the crystal's structure and ground state.", "The crystal's relaxation moved far from the starting structure.", "Its volume ends 9% smaller and its cell's b ends 8% shorter than in the measured structure from which it began. The calculation leaves out thermal and zero-point expansion.", "The ground state's Fermi level lies about 0.9 eV below a gap of about 1.2 eV, with 4 holes between them for every 44 atoms."]}, "run_times": {"this_property": ["r²SCAN+rVV10 single point with independent-particle optics (44 atoms, 108 k-points, 302 bands, k·p interpolation between the k-points): 6.2 min on 16 vCPUs (Intel Xeon)."]}}